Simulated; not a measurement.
{"material": "Pnma NiGe(101) on P6₃/mcm Sc₅Ge₃(0001)", "family": "joints between two conductors", "design": {"substrate": "Sc5Ge3", "film": "NiGe", "fit": 1}, "method": "One abrupt interface between two stoichiometric slabs in vacuum, at 0 K, with the film strained to the substrate. Indices are on the axes of each space group's standard setting. Each crystal was relaxed beforehand in r²SCAN+rVV10 in VASP. The learned potential PET-MAD ranked its faces and endings, and with D3 chose the arrangement, and but for magnetic metals and some other magnets set the film's thinning and inner displacements and each slab's far face, which DFT holds as they are. r²SCAN+rVV10 in our DFT code (PAW, 480 eV, dipole correction) relaxed up to 6 Å on each side of the interface, and the same atoms of each slab alone, for up to three pairs of endings. The values are those of the pair with the highest work of separation less the cost of its two cuts, which is the potential's less what the bare slabs gain in DFT.", "check_against_measurements": {"summary": "The works were compared with published values for 30 pairs. The 6 pairs of solid elements, whose values rest on estimated surface energies, were 0.27 J/m² off (root mean square), but the 24 of a metal on a carbide, nitride or boride, mostly measured as liquid drops and then raised by 28% (the median by which the solid metals' calculated surface energies exceed their liquids' measured surface tensions), were 1.3 J/m² too high on average, and their differences hardly beat predicting none (1.15 against 1.26 J/m²). The work functions of 41 faces, nearly all of elements, were 0.31 eV off, and 0.11 eV too low on average. Works between other compounds, and the distance, are unchecked. About a fifth of the library was added after this comparison: most of its magnets, ordered alloys and semimetals, every crystal of over 24 atoms, and those with Pr, Nd or a noble gas.", "properties": {"work of separation": {"bar": "missed, with an error in a change of 1.18 J/m², against a bar of 0.45 and 1.44 for predicting no change", "least_change_taken_as_resolved": "1.45 J/m²"}, "contact potential": {"bar": "missed, with an error in a change of 0.41 eV, against a bar of 0.30 and 0.82 for predicting no change", "least_change_taken_as_resolved": "0.45 eV"}}}, "warnings": ["Nothing tests how far the two crystals would react in time, or whether this interface could be grown. Other faces, endings or oxygen contents can give very different values."], "caution": "Some of these results are doubtful; see the notes after them.", "substrate": {"formula": "Sc5Ge3", "space_group": "P6_3/mcm", "lattice_lengths_A": [7.926, 7.926, 5.889], "face": "(0001)", "cells_in_the_ending": 1, "outer_planes_before_relaxing": "Sc₂, Sc₃Ge₃ at 1.5 Å, Sc₂ at 2.9 Å", "on_the_relaxed_bare_face": "each element's outermost atom lies at a depth of 0.0 Å for Sc and 1.3 Å for Ge", "bare_work_function_eV": 2.44}, "film": {"formula": "NiGe", "space_group": "Pnma", "lattice_lengths_A": [5.315, 3.426, 5.777], "face": "(101)", "cells_in_the_ending": 1, "outer_planes_before_relaxing": "Ge, Ni₂Ge at 0.8 Å, Ni₂Ge at 2.3 Å", "on_the_relaxed_bare_face": "each element's outermost atom lies at a depth of 0.0 Å for Ge and 0.8 Å for Ni", "note": "The lattice lengths are the unstrained crystal's, and the bare levels the strained film's.", "bare_work_function_eV": 5.0}, "fit": "4 cells of NiGe(101) on 2 of Sc₅Ge₃(0001), with [10-1] along [11-20], in 108.8 Å² and 160 atoms; the film is strained by +1.0% and +0.2% in the plane and −0.2% along its normal", "values": {"work_of_separation_J_per_m2": 3.15, "shortest_distance_across_A": 2.41, "contact_potential_eV": 2.56}, "standard_errors": {}, "definitions": {"work_of_separation_J_per_m2": "The energy to part the interface into two relaxed slabs, with the film still strained.", "shortest_distance_across_A": "The shortest distance between an atom of the substrate and one of the film.", "contact_potential_eV": "The film's work function less the substrate's, on the bare faces that join."}, "search": ["the learned potential PET-MAD, with D3's dispersion, relaxed 96 placings of 6 pairs of endings, and has a work of separation of 3.28 J/m² for this one", "Sc₅Ge₃ ends, before relaxing and in one cell of its face, in Sc₂, Sc₃Ge₃ at 1.5 Å, Sc₂ at 2.9 Å", "NiGe ends, before relaxing and in one cell of its face, in Ge, Ni₂Ge at 0.8 Å, Ni₂Ge at 2.3 Å"], "other_endings": ["in the same DFT with NiGe ending in Ni₂Ge, Ge at 0.8 Å, Ge at 1.6 Å, Ni₂Ge at 2.4 Å, which ranks 0.15 J/m² behind: contact potential +2.27 eV and work of separation 3.09 J/m², with a bare work function of 4.71 eV for NiGe and Ni–Ge nearest across (its joined cell's furthest atom, of Ni, moved 0.77 Å)", "in the same DFT with Sc₅Ge₃ ending in Sc, Sc₃Ge₃ at 1.5 Å, Sc₂ at 2.9 Å (the cut goes through a plane of Sc₂, and leaves it partly filled, with Sc), which ranks 0.53 J/m² behind: contact potential +2.30 eV and work of separation 2.60 J/m², with a bare work function of 2.70 eV for Sc₅Ge₃ and Ni–Ge nearest across (its joined cell's furthest atom, of Ni, moved 1.90 Å; less sure, for a rearranged joined cell)"], "bonding": "shortest distance across 2.41 Å (Ni–Ge, the film's atom first); contacts within 1.17 times their covalent radii and 0.7 Å of both atoms' shortest: Ni–Ge 4.6 per nm² at 2.41–2.63 Å, Ni–Sc 21.1 per nm² at 2.53–3.17 Å, Ge–Ge 0.9 per nm² at 2.55 Å, Ge–Sc 22.1 per nm² at 2.56–3.22 Å", "structure": {"cell_A": [[7.926, 0.0, 0.0], [0.0, 13.729, 0.0], [0.0, 0.0, 34.56]], "symbols": "Sc Sc Sc Ge Ge Ge Sc Sc Sc Sc Sc Ge Ge Ge Sc Sc Sc Sc Sc Ge Ge Ge Sc Sc Sc Sc Sc Ge Ge Ge Sc Sc Sc Sc Sc Ge Ge Ge Sc Sc Sc Sc Sc Ge Ge Ge Sc Sc Sc Sc Sc Ge Ge Ge Sc Sc Sc Sc Sc Ge Ge Ge Sc Sc Ge Ge Ni Ni Ni Ni Ge Ge Ge Ge Ni Ni Ni Ni Ge Ge Ge Ge Ni Ni Ni Ni Ge Ge Ge Ge Ni Ni Ni Ni Ge Ge Ge Ge Ni Ni Ni Ni Ge Ge Ge Ge Ni Ni Ni Ni Ge Ge Ge Ge Ni Ni Ni Ni Ge Ge Ge Ge Ni Ni Ni Ni Ge Ge Ge Ge Ni Ni Ni Ni Ge Ge Ge Ge Ni Ni Ni Ni Ge Ge Ge Ge Ni Ni Ni Ni Ge Ge Ge Ge Ni Ni Ni Ni Ge Ge", "substrate_atoms": 64, "positions_from_the_learned_potential_A": [[6.88, 1.81, 6.51], [6.05, 6.86, 6.51], [2.92, 5.06, 6.52], [5.46, 4.27, 6.52], [4.93, 0.0, 6.52], [1.5, 2.59, 6.51], [3.96, 2.29, 7.7], [7.93, 4.57, 7.7], [4.93, 5.19, 9.32], [2.03, 6.87, 9.32], [0.97, 1.68, 9.32], [6.38, 2.69, 9.3], [7.06, 6.87, 9.3], [2.41, 4.18, 9.31], [0.0, 4.58, 10.75], [3.96, 2.29, 10.75], [6.96, 1.64, 12.17], [5.84, 6.87, 12.21], [3.0, 5.22, 12.22], [5.51, 4.17, 12.21], [4.81, 13.72, 12.22], [1.55, 2.68, 12.17], [3.93, 2.29, 13.63], [0.01, 4.46, 13.65], [4.94, 5.15, 15.08], [2.16, 6.86, 15.31], [0.89, 1.64, 14.99], [6.27, 2.71, 15.1], [7.22, 6.8, 14.8], [2.38, 4.1, 15.06], [7.85, 4.42, 16.62], [3.89, 2.12, 16.57], [2.92, 8.67, 6.51], [2.09, 13.73, 6.51], [6.88, 11.92, 6.52], [1.5, 11.13, 6.52], [0.97, 6.86, 6.52], [5.46, 9.46, 6.51], [7.92, 9.16, 7.7], [3.96, 11.44, 7.7], [0.97, 12.05, 9.32], [5.99, 0.0, 9.32], [4.93, 8.55, 9.32], [2.41, 9.55, 9.3], [3.1, 0.0, 9.3], [6.38, 11.05, 9.31], [3.96, 11.44, 10.75], [0.0, 9.15, 10.75], [3.01, 8.53, 12.3], [1.9, 13.72, 12.17], [6.98, 12.09, 12.18], [1.56, 11.04, 12.24], [0.81, 6.88, 12.35], [5.54, 9.58, 12.26], [0.01, 9.26, 13.8], [3.99, 11.44, 13.71], [0.89, 12.16, 15.02], [5.93, 0.0, 15.1], [5.01, 8.56, 15.25], [2.44, 9.65, 15.15], [3.09, 0.02, 14.98], [6.31, 11.02, 15.31], [3.71, 11.67, 16.74], [0.33, 9.48, 17.04], [7.52, 1.76, 28.05], [2.94, 1.76, 27.46], [1.25, 3.48, 27.32], [5.28, 1.76, 27.14], [3.6, 3.48, 25.86], [7.64, 1.77, 25.72], [5.96, 3.48, 25.73], [1.28, 3.48, 25.03], [3.38, 1.76, 24.21], [6.6, 1.76, 23.52], [4.94, 3.48, 23.45], [1.01, 1.77, 23.39], [7.12, 3.41, 21.87], [3.27, 1.79, 21.86], [1.54, 3.46, 21.77], [4.75, 3.57, 21.09], [6.98, 1.67, 20.1], [2.35, 1.55, 19.63], [0.51, 3.39, 19.58], [4.69, 1.79, 19.52], [3.01, 4.66, 17.32], [6.64, 2.11, 17.69], [5.07, 3.8, 18.14], [1.38, 2.55, 17.6], [7.52, 5.19, 28.05], [2.94, 5.2, 27.46], [1.25, 6.91, 27.32], [5.28, 5.2, 27.14], [3.6, 6.91, 25.86], [7.64, 5.2, 25.72], [5.96, 6.91, 25.73], [1.28, 6.91, 25.03], [3.38, 5.2, 24.21], [6.6, 5.2, 23.52], [4.94, 6.91, 23.45], [1.01, 5.2, 23.39], [7.12, 6.94, 21.94], [3.17, 5.2, 21.87], [1.52, 6.92, 21.76], [4.78, 6.94, 21.22], [6.87, 5.15, 20.35], [2.03, 5.15, 19.58], [0.35, 6.91, 19.68], [4.31, 5.48, 19.54], [2.26, 6.93, 18.13], [6.36, 5.67, 18.19], [4.37, 6.73, 17.3], [0.15, 6.9, 17.27], [7.52, 8.62, 28.05], [2.94, 8.63, 27.46], [1.25, 10.34, 27.32], [5.28, 8.63, 27.14], [3.6, 10.35, 25.86], [7.64, 8.63, 25.72], [5.96, 10.35, 25.73], [1.28, 10.35, 25.03], [3.38, 8.63, 24.21], [6.6, 8.63, 23.52], [4.94, 10.34, 23.45], [1.01, 8.63, 23.39], [7.16, 10.35, 21.9], [3.17, 8.63, 21.87], [1.58, 10.37, 21.82], [4.79, 10.24, 21.12], [6.92, 8.72, 20.22], [2.06, 8.77, 19.51], [0.58, 10.58, 19.64], [4.35, 8.46, 19.57], [3.35, 8.93, 17.27], [6.26, 8.01, 18.12], [5.3, 10.02, 18.01], [1.11, 11.84, 17.71], [7.52, 12.06, 28.05], [2.94, 12.06, 27.46], [1.25, 0.05, 27.32], [5.28, 12.06, 27.14], [3.6, 0.05, 25.86], [7.64, 12.06, 25.72], [5.96, 0.05, 25.73], [1.28, 0.05, 25.03], [3.38, 12.06, 24.21], [6.6, 12.06, 23.52], [4.94, 0.05, 23.45], [1.01, 12.06, 23.39], [7.23, 0.09, 21.89], [3.34, 12.05, 21.92], [1.63, 0.03, 21.81], [4.87, 0.06, 21.12], [6.87, 12.1, 20.28], [2.48, 12.07, 19.73], [0.66, 13.57, 19.52], [4.71, 11.97, 19.5], [2.19, 0.26, 17.36], [6.63, 11.93, 17.76], [4.99, 0.06, 17.95], [7.75, 0.19, 17.1]], "relaxed_positions_A": [[6.88, 1.81, 6.51], [6.05, 6.86, 6.51], [2.92, 5.06, 6.52], [5.46, 4.27, 6.52], [4.93, 0.0, 6.52], [1.5, 2.59, 6.51], [3.96, 2.29, 7.7], [7.93, 4.57, 7.7], [4.93, 5.19, 9.32], [2.03, 6.87, 9.32], [0.97, 1.68, 9.32], [6.38, 2.69, 9.3], [7.06, 6.87, 9.3], [2.41, 4.18, 9.31], [0.0, 4.58, 10.75], [3.96, 2.29, 10.75], [6.96, 1.65, 12.19], [5.87, 6.87, 12.24], [3.0, 5.21, 12.22], [5.52, 4.17, 12.23], [4.79, 13.72, 12.24], [1.55, 2.68, 12.18], [3.95, 2.32, 13.65], [0.02, 4.46, 13.67], [4.95, 5.15, 15.16], [2.12, 6.87, 15.27], [0.92, 1.64, 15.06], [6.3, 2.73, 15.14], [7.22, 6.79, 14.82], [2.4, 4.1, 15.1], [7.92, 4.44, 16.68], [3.9, 2.12, 16.61], [2.92, 8.67, 6.51], [2.09, 13.73, 6.51], [6.88, 11.92, 6.52], [1.5, 11.13, 6.52], [0.97, 6.86, 6.52], [5.46, 9.46, 6.51], [7.92, 9.16, 7.7], [3.96, 11.44, 7.7], [0.97, 12.05, 9.32], [5.99, 0.0, 9.32], [4.93, 8.55, 9.32], [2.41, 9.55, 9.3], [3.1, 0.0, 9.3], [6.38, 11.05, 9.31], [3.96, 11.44, 10.75], [0.0, 9.15, 10.75], [3.01, 8.54, 12.29], [1.9, 13.72, 12.19], [6.96, 12.08, 12.2], [1.56, 11.03, 12.24], [0.83, 6.88, 12.3], [5.54, 9.58, 12.26], [0.01, 9.24, 13.79], [3.99, 11.42, 13.72], [0.91, 12.17, 15.06], [5.95, 0.01, 15.13], [5.02, 8.57, 15.31], [2.43, 9.66, 15.18], [3.12, 0.02, 14.98], [6.32, 11.01, 15.3], [3.68, 11.68, 16.78], [0.33, 9.5, 17.09], [7.46, 1.77, 28.1], [2.88, 1.77, 27.51], [1.19, 3.49, 27.37], [5.23, 1.77, 27.19], [3.54, 3.49, 25.91], [7.58, 1.77, 25.76], [5.9, 3.49, 25.77], [1.22, 3.49, 25.08], [3.32, 1.77, 24.25], [6.54, 1.77, 23.56], [4.88, 3.49, 23.5], [0.95, 1.77, 23.43], [7.14, 3.4, 21.95], [3.25, 1.81, 21.92], [1.55, 3.47, 21.79], [4.77, 3.58, 21.12], [7.01, 1.66, 20.13], [2.39, 1.52, 19.66], [0.48, 3.44, 19.64], [4.72, 1.78, 19.56], [3.0, 4.67, 17.36], [6.64, 2.17, 17.69], [5.02, 3.79, 18.23], [1.41, 2.57, 17.7], [7.46, 5.2, 28.1], [2.88, 5.2, 27.51], [1.19, 6.92, 27.37], [5.23, 5.2, 27.19], [3.54, 6.92, 25.91], [7.58, 5.21, 25.76], [5.9, 6.92, 25.77], [1.22, 6.92, 25.08], [3.32, 5.2, 24.25], [6.54, 5.2, 23.56], [4.88, 6.92, 23.5], [0.95, 5.2, 23.43], [7.12, 6.95, 22.0], [3.16, 5.2, 21.93], [1.52, 6.93, 21.78], [4.78, 6.95, 21.26], [6.86, 5.15, 20.42], [2.01, 5.2, 19.59], [0.32, 6.9, 19.71], [4.29, 5.49, 19.6], [2.14, 6.95, 18.05], [6.34, 5.64, 18.24], [4.33, 6.74, 17.42], [0.02, 6.96, 17.26], [7.46, 8.63, 28.1], [2.88, 8.63, 27.51], [1.19, 10.35, 27.37], [5.23, 8.64, 27.19], [3.54, 10.35, 25.91], [7.58, 8.64, 25.76], [5.9, 10.35, 25.77], [1.22, 10.35, 25.08], [3.32, 8.64, 24.25], [6.54, 8.63, 23.56], [4.88, 10.35, 23.5], [0.95, 8.64, 23.43], [7.17, 10.35, 21.98], [3.16, 8.63, 21.95], [1.6, 10.38, 21.88], [4.8, 10.23, 21.15], [6.95, 8.74, 20.27], [2.03, 8.72, 19.53], [0.61, 10.58, 19.72], [4.31, 8.43, 19.61], [3.31, 8.95, 17.31], [6.21, 8.02, 18.19], [5.27, 10.02, 18.08], [1.06, 11.88, 17.8], [7.46, 12.06, 28.1], [2.88, 12.07, 27.51], [1.19, 0.05, 27.37], [5.23, 12.07, 27.19], [3.54, 0.06, 25.91], [7.58, 12.07, 25.76], [5.9, 0.06, 25.77], [1.22, 0.06, 25.08], [3.32, 12.07, 24.25], [6.54, 12.07, 23.56], [4.88, 0.05, 23.5], [0.95, 12.07, 23.43], [7.24, 0.1, 21.95], [3.35, 12.05, 21.97], [1.65, 0.03, 21.85], [4.9, 0.06, 21.16], [6.89, 12.1, 20.32], [2.52, 12.03, 19.77], [0.71, 13.56, 19.59], [4.75, 11.98, 19.52], [2.16, 0.26, 17.34], [6.54, 11.92, 17.66], [4.96, 0.06, 18.0], [7.72, 0.21, 17.2]], "largest_force_eV_per_A": 0.051}, "notes_on_the_results": {"warnings": ["The joined cell has rearranged, moving an atom of Ge in NiGe by 1.7 Å, and another search could end elsewhere."]}, "run_times": ["structure search with the learned potential PET-MAD and D3 (160 atoms): 683 s on 16 vCPUs (AMD EPYC).", "r²SCAN+rVV10 relaxation of a slab in our DFT code, 7 runs (64 to 160 atoms): 54 to 1,114 s each on 16 vCPUs (AMD EPYC, Intel Xeon).", "r²SCAN+rVV10 single point of a slab in our DFT code, 7 runs (64 to 160 atoms): 43 to 683 s each on 16 vCPUs (AMD EPYC, Intel Xeon)."]}